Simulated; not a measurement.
{"formula": "K2FeAlB2P4O16(OH)2", "space_group": "P1", "property": "relaxed structure and formation energy", "method": {"name": "r²SCAN+U (U = 2.5 eV on Fe)", "program": "dft", "known_error": "On oxides and halides with a U in our tests, it missed measured formation enthalpies by 0.03 eV per atom and volumes by 1% on average. Its competing phases and elements may have used any of our builds. Put on one zero, their energies agreed within 0.13 meV per atom in nine of ten, but about one magnetic run in fifty ended in another state."}, "notes": ["The hull is built from a list of measured and predicted phases of these elements, in the same method. Most of those were relaxed by a learned potential and then loosely by DFT, which in a few left the potential's cell as it was.", "The energies of the metals with a U, and of O₂, F₂ and Cl₂, each have a shift that is fitted to measured formation enthalpies.", "A label such as K1 counts that element's sites, in the structure's order.", "Our list of phases has no other structure of this formula, so none was compared.", "Its gap is called direct or indirect in the zone of the magnetic cell, which is twice as large as the crystal's primitive cell and folds its bands.", "In our tests on oxides, the gap in r²SCAN with a U missed measured ones by 0.5 eV on average, and was about as often too wide as too narrow.", "r²SCAN+U can choose the wrong magnetic order, or give one to a crystal that really has none."], "values": {"formation_energy_eV_per_atom": -2.48, "energy_above_hull_meV_per_atom": 0, "band_gap_eV": 3.05, "gap_is_direct": true, "least_direct_gap_eV": 3.05, "density_g_per_cm3": 2.96, "volume_Å3_per_atom": 11.16, "magnetic_order": "antiferromagnetic", "kind_of_order_is_decided_in_this_method": true, "net_moment_μB_per_formula_unit": 0.0, "dimensions_of_bonding": 3, "is_polar": true, "nearest_neighbours_Å": {"H–O": 0.96, "B–O": 1.45, "P–O": 1.51, "Al–O": 1.87, "Fe–O": 1.95, "K–O": 2.74}, "neighbours": {"K1": "10 O at 2.74 to 3.13 Å [2 more O at 3.65 to 3.67 Å]", "K2": "10 O at 2.79 to 3.05 Å [2 more O at 3.58 to 3.67 Å]", "Fe": "6 O at 1.95 to 2.09 Å [FeO₆ octahedron, angles 82 to 98°]", "Al": "6 O at 1.87 to 1.97 Å [AlO₆ octahedron, angles 83 to 96°]", "H1": "1 O at 0.97 Å, facing 1 O at 2.17 Å (O–H···O 152°)", "H2": "1 O at 0.96 Å, facing 1 O at 2.68 Å (O–H···O 125°)", "B1 and B2": "4 O at 1.45 to 1.48 Å", "P1, P2, P3 and P4": "4 O at 1.51 to 1.56 Å", "O1": "1 H at 0.97 Å, 1 B at 1.47 Å and 1 Fe at 2.09 Å (B–O–Fe 131°)", "O2, O8 and O12": "1 P at 1.51 to 1.53 Å, 1 Al at 1.89 to 1.94 Å (P–O–Al 126 to 148°) and 2 K at 2.77 to 2.98 Å", "O3 and O14": "1 P at 1.51 to 1.53 Å, 1 Al at 1.87 to 1.88 Å (P–O–Al 143 to 154°) and 1 K at 3.05 to 3.13 Å", "O4 and O10": "1 P at 1.52 to 1.53 Å, 1 Fe at 1.95 to 1.98 Å (P–O–Fe 134 to 148°) and 1 K at 2.85 to 3.04 Å", "O5, O13 and O17": "1 P at 1.51 to 1.54 Å, 1 Fe at 1.97 to 2.08 Å (P–O–Fe 122 to 146°) and 2 K at 2.74 to 2.92 Å", "O6": "1 H at 0.96 Å, 1 B at 1.47 Å and 1 Al at 1.97 Å (B–O–Al 135°)", "O7, O11, O15 and O18": "1 B at 1.45 to 1.48 Å, 1 P at 1.55 to 1.56 Å (B–O–P 132 to 134°) and 1 K at 2.79 to 3.05 Å", "O9 and O16": "1 B at 1.46 to 1.47 Å and 1 P at 1.55 to 1.56 Å (B–O–P 131 to 132°)"}, "shortest_distances_of_other_pairs_Å": {"K–P": 3.31, "K–Fe": 3.55, "K–Al": 3.59}, "lowest_mixture_of_other_formulas": [{"formula": "KFeHBP2O9", "space_group": "P-1", "share_of_atoms": 0.5, "formation_energy_eV_per_atom": -2.334, "structure_is_from": "the Materials Project"}, {"formula": "KAlP2O7", "space_group": "P2_1/c", "share_of_atoms": 0.306, "formation_energy_eV_per_atom": -2.812, "structure_is_from": "the Materials Project"}, {"formula": "KB5O7(OH)2·H2O", "space_group": "P2_1/c", "share_of_atoms": 0.111, "formation_energy_eV_per_atom": -2.219, "structure_is_from": "the Materials Project"}, {"formula": "BPO4", "space_group": "I-4", "share_of_atoms": 0.033, "formation_energy_eV_per_atom": -2.579, "structure_is_from": "the Materials Project"}, {"formula": "AlPO4·2H2O", "space_group": "P2_1/c", "share_of_atoms": 0.033, "formation_energy_eV_per_atom": -2.042, "structure_is_from": "the Materials Project"}, {"formula": "AlPO4", "space_group": "P3_221", "share_of_atoms": 0.017, "formation_energy_eV_per_atom": -2.959, "structure_is_from": "the Materials Project"}], "energy_above_that_mixture_meV_per_atom": -4}, "structure": {"cell": {"a": 5.1, "b": 8.078, "c": 8.261, "alpha": 86.55, "beta": 80.58, "gamma": 86.55}, "sites": [["K", "1a", 0, 0, 0], ["K", "1a", 0.4486, 0.6517, 0.2289], ["Fe", "1a", 0.9879, 0.5196, 0.9286], ["Al", "1a", 0.4567, 0.1288, 0.3072], ["H", "1a", 0.2174, 0.5506, 0.6304], ["H", "1a", 0.2898, 0.208, 0.5946], ["B", "1a", 0.5978, 0.0624, 0.6673], ["B", "1a", 0.8523, 0.5936, 0.5602], ["P", "1a", 0.4991, 0.2611, 0.9343], ["P", "1a", 0.5217, 0.7474, 0.8138], ["P", "1a", 0.9255, 0.9138, 0.4161], ["P", "1a", 0.94, 0.3809, 0.3055], ["O", "1a", 0.0336, 0.5286, 0.6726], ["O", "1a", 0.1804, 0.9785, 0.3205], ["O", "1a", 0.2171, 0.3157, 0.3338], ["O", "1a", 0.2189, 0.3136, 0.9002], ["O", "1a", 0.2724, 0.6811, 0.9151], ["O", "1a", 0.4371, 0.1367, 0.5465], ["O", "1a", 0.4441, 0.93, 0.7649], ["O", "1a", 0.4809, 0.1286, 0.0762], ["O", "1a", 0.5944, 0.6517, 0.6522], ["O", "1a", 0.6514, 0.4087, 0.9642], ["O", "1a", 0.6611, 0.1815, 0.7784], ["O", "1a", 0.692, 0.9328, 0.321], ["O", "1a", 0.7525, 0.7371, 0.9097], ["O", "1a", 0.7664, 0.2471, 0.2709], ["O", "1a", 0.7857, 0.4652, 0.461], ["O", "1a", 0.8529, -0.0022, 0.5825], ["O", "1a", 0.9705, 0.5195, 0.1682], ["O", "1a", 0.9907, 0.726, 0.4536]], "relaxed_in": "r²SCAN+U (U = 2.5 eV on Fe)", "before_relaxation": {"source": "a calculated one from the Materials Project", "space_group": "P1", "cell": {"a": 5.169, "b": 8.206, "c": 8.344, "alpha": 86.31, "beta": 80.68, "gamma": 86.52}, "sites": [["K", "1a", 0, 0, 0], ["K", "1a", 0.4471, 0.6539, 0.2344], ["Fe", "1a", 0.9907, 0.5217, 0.9278], ["Al", "1a", 0.4554, 0.1309, 0.3095], ["H", "1a", 0.175, 0.4672, 0.6247], ["H", "1a", 0.2739, 0.1855, 0.6022], ["B", "1a", 0.6008, 0.0608, 0.6704], ["B", "1a", 0.8466, 0.5964, 0.5613], ["P", "1a", 0.5023, 0.2629, 0.9342], ["P", "1a", 0.5234, 0.7461, 0.814], ["P", "1a", 0.9249, 0.9161, 0.4185], ["P", "1a", 0.9378, 0.3822, 0.3072], ["O", "1a", 0.0176, 0.526, 0.6764], ["O", "1a", 0.1802, 0.9801, 0.3242], ["O", "1a", 0.2111, 0.3159, 0.3407], ["O", "1a", 0.2274, 0.3186, 0.8942], ["O", "1a", 0.2739, 0.6822, 0.9153], ["O", "1a", 0.4378, 0.1339, 0.5503], ["O", "1a", 0.4506, 0.9295, 0.7689], ["O", "1a", 0.4755, 0.1335, 0.0787], ["O", "1a", 0.5952, 0.6558, 0.6518], ["O", "1a", 0.6591, 0.406, 0.9647], ["O", "1a", 0.6629, 0.1794, 0.7813], ["O", "1a", 0.6935, 0.937, 0.3224], ["O", "1a", 0.7536, 0.7334, 0.9106], ["O", "1a", 0.7619, 0.2501, 0.2761], ["O", "1a", 0.7841, 0.4711, 0.459], ["O", "1a", 0.8545, 0.0011, 0.584], ["O", "1a", 0.9742, 0.5169, 0.1673], ["O", "1a", 0.9871, 0.7294, 0.4566]]}}, "notes_on_the_results": {"notes": ["DFT reaches this structure both by itself and after a learned potential has taken the relaxation's first steps. No distortion of lower symmetry was looked for, except any that an order of spins or orbitals brings, so the crystal may be unstable against one.", "Through its 6 O, Fe shares corners with 1 B and 5 P. Through its 6 O, Al shares corners with 1 B and 5 P. Through its 4 O, B1 shares corners with 1 Al and 3 P. Through its 4 O, B2 shares corners with 1 Fe and 3 P. Through its 4 O, each P shares corners with 0 to 2 Fe, 0 to 2 Al and 1 to 2 B. That count leaves out K.", "The formation energy is relative to bcc K, Fe's fitted energy, fcc Al, H₂ molecules, α-rhombohedral B, black P (measured enthalpies usually start from red P or else from white P, which lies higher) and O₂'s fitted energy.", "Occupations of the d shells' natural orbitals, out of 1 for each spin, with U = 2.5 eV on Fe: Fe, majority 1.00 × 3, 0.99 × 2 and minority 0.22 × 2, 0.09 × 2, 0.07."]}, "run_times": {"relaxation_and_ground_state": ["The learned potential PET-OMat, first guess at the structure, which DFT may not use (30 atoms): 26 s on 4 vCPUs (AMD EPYC).", "r²SCAN+U single point, 19 runs: from 7 s (30 atoms, 32 k-points, light settings) to 3.4 min (60 atoms, 64 k-points, spin-polarised) on 16 vCPUs, summing to 11 min.", "r²SCAN+U relaxation, 2 runs (30 atoms, spin-polarised): 38 s (24 k-points, 10 steps) and 53 s (32 k-points, 7 steps) on 16 vCPUs (Intel Xeon).", "r²SCAN+U single point with band energies, 2 runs (60 atoms, 64 k-points, spin-polarised): 4.2 min (bands at 77 k-points) and 5.3 min (bands at 46 k-points) on 16 vCPUs (Intel Xeon).", "Together these used 5.9 vCPU-hours."]}}